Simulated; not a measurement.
{"series": "Crystals in P6_3/mcm with 6 La, 4+6 Sb and 2 X in the primitive cell: Hall coefficients", "what_changes": "the element X, and at times its site or the structure's type", "about": "These values are gathered from the members' own records, and the series may have further members that aren't given here. A pair of members is compared in the methods that have both. The methods disagree on it if two put it in opposite orders, each by more than any stated margin, and it's otherwise too close to tell if one is within that margin. Signs are counted likewise. A percentage is null where the mean size is within the margin. Agreement between methods doesn't show that they're right.", "quantities": [{"quantity": "the mean weak-field Hall coefficient at 295 K, for equal mean free paths, in 1e-10 m³/C"}, {"quantity": "the mean weak-field Hall coefficient at 295 K, for equal relaxation times, in 1e-10 m³/C"}, {"quantity": "the transverse magnetoresistance at 295 K, in 10 T and for a path of 10 nm, in %", "methods_and_checks": ["Plane-wave PAW DFT, on perfect crystals at zero pressure, some of which may really be disordered, or stable only at another pressure or temperature. The main method is r²SCAN. Every method takes the main one's 0 K lattice. The transport is semiclassical, and the scattering isn't calculated: all states are assumed to have equal paths. It's a mean over three axes at right angles, and has no lab check."], "members": [{"member": "La3TiSb5 (P6_3/mcm)", "note": "Dispersion may matter to its structure, and was left out, so any weakly bound layers or chains may lie too far apart. In HSE06 the program warned of a possible lower state, with a gap or unpaired spins, though true metals can get that warning too. None was searched for.", "r²SCAN": 3.3, "PBEsol": 3.4, "HSE06": 3.4}, {"member": "La3ZrSb5 (P6_3/mcm)", "note": "Dispersion may matter to its structure, and was left out, so any weakly bound layers or chains may lie too far apart. In HSE06 the program warned of a possible lower state, with a gap or unpaired spins, though true metals can get that warning too. None was searched for.", "r²SCAN": 4.1, "PBEsol": 4.0, "HSE06": 3.4}, {"member": "La3HfSb5 (P6_3/mcm)", "note": "Dispersion may matter to its structure, and was left out, so any weakly bound layers or chains may lie too far apart.", "r²SCAN": 2.4, "PBEsol": 3.0, "HSE06": 1.7}]}]}